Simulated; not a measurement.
{"formula": "YSc2Ni2", "space_group": "Cmc2_1", "property": "relaxed structure and formation energy", "method": {"name": "r²SCAN", "program": "dft", "known_error": "On alloys and other crystals with few anions or none in our tests, it missed measured formation enthalpies by 0.05 eV per atom and volumes by 1.5% on average. Its competing phases and elements may have used any of our builds. Put on one zero, their energies agreed within 0.13 meV per atom in nine of ten, but about one magnetic run in fifty ended in another state."}, "notes": ["A learned potential took the relaxation's first steps, and DFT finished it. No distortion of lower symmetry was looked for, except any that an order of spins or orbitals brings, so the crystal may be unstable against one.", "The hull is built from a list of measured and predicted phases of these elements, in the same method. Most of those were relaxed by a learned potential and then loosely by DFT, which in a few left the potential's cell as it was.", "In our tests the cohesive energies of 22 transition metals missed by 0.4 eV per atom on average, and a compound carries its elements' errors in proportion.", "The states at the Fermi level are averaged over about 0.1 eV.", "A label such as Sc1 counts that element's sites, in the structure's order.", "The formation energy is relative to hcp Y (ferromagnetic in r²SCAN, unlike the real metal; the moments lower that metal by about 40 meV per Y atom), hcp Sc (ferromagnetic in r²SCAN, unlike the real metal; the moments lower that metal by about 40 meV per Sc atom) and ferromagnetic fcc Ni.", "Our list of phases has no other structure of this formula, so none was compared."], "values": {"formation_energy_eV_per_atom": -0.298, "energy_above_hull_meV_per_atom": 74, "cohesive_energy_eV_per_atom": 4.59, "band_gap_eV": 0.0, "states_at_fermi_level_per_eV_per_atom": 0.94, "unenhanced_sommerfeld_coefficient_mJ_per_K2_per_mol_of_atoms": 2.22, "density_g_per_cm3": 5.01, "volume_Å3_per_atom": 19.64, "magnetic_order": "none", "dimensions_of_bonding": 3, "is_polar": true, "nearest_neighbours_Å": {"Sc–Ni": 2.5, "Y–Ni": 2.98}, "neighbours": {"Y": "7 Ni (4 at 2.98, 2 at 3.33 and 1 at 3.54 Å), 8 Sc at 3.34 to 3.70 Å and 2 Y at 3.63 Å", "Sc1": "5 Ni (2 at 2.52, 2 at 2.59 and 1 at 2.71 Å), 3 Sc (2 at 3.17 and 1 at 3.19 Å) and 4 Y (1 at 3.34, 2 at 3.55 and 1 at 3.70 Å) [2 more Sc at 3.63 Å]", "Sc2": "4 Ni (1 at 2.50, 2 at 2.62 and 1 at 2.92 Å), 5 Sc (2 at 3.17, 1 at 3.19 and 2 at 3.63 Å) and 4 Y (2 at 3.41 and 2 at 3.47 Å)", "Ni1": "5 Sc (2 at 2.59, 2 at 2.62 and 1 at 2.71 Å), 1 Ni at 2.76 Å and 3 Y (2 at 2.98 and 1 at 3.54 Å)", "Ni2": "4 Sc (1 at 2.50, 2 at 2.52 and 1 at 2.92 Å), 1 Ni at 2.76 Å and 4 Y (2 at 2.98 and 2 at 3.33 Å)"}, "lowest_mixture_of_other_formulas": [{"formula": "ScNi", "space_group": "Pm-3m", "share_of_atoms": 0.8, "formation_energy_eV_per_atom": -0.466, "structure_is_from": "the Materials Project"}, {"formula": "Y", "share_of_atoms": 0.2}], "energy_above_that_mixture_meV_per_atom": 74}, "structure": {"cell": {"a": 3.626, "b": 12.738, "c": 8.503}, "sites": [["Y", "4a", 0, 0.0922, 0], ["Sc", "4a", 0, 0.1845, 0.3681], ["Sc", "4a", 0, 0.3898, 0.1534], ["Ni", "4a", 0, 0.2588, 0.6671], ["Ni", "4a", 0, 0.4495, 0.8218]], "relaxed_in": "r²SCAN", "before_relaxation": {"source": "a calculated one from the Alexandria database", "space_group": "Cmc2_1", "cell": {"a": 3.62, "b": 12.872, "c": 8.543}, "sites": [["Y", "4a", 0, 0.0909, 0], ["Sc", "4a", 0, 0.1863, 0.3685], ["Sc", "4a", 0, 0.3885, 0.1523], ["Ni", "4a", 0, 0.2604, 0.6641], ["Ni", "4a", 0, 0.4503, 0.8223]]}}, "notes_on_the_results": {"notes": ["No lower state came from starting with parallel or opposed spins."]}, "run_times": {"relaxation_and_ground_state": ["The learned potential PET-OMat, first guess at the structure, which DFT may not use (10 atoms): 8 s on 4 vCPUs (AMD EPYC).", "r²SCAN single point, 14 runs (10 atoms): from 28 s (160 k-points, light settings) to 86 s (81 k-points, spin-polarised) on 4 vCPUs (Intel Xeon), summing to 15 min.", "r²SCAN single point, 7 runs (spin-polarised, light settings): from 17 s (10 atoms, 160 k-points) to 74 s (20 atoms, 96 k-points) on 16 vCPUs (Intel Xeon), summing to 4.5 min.", "r²SCAN relaxation (10 atoms, 270 k-points, 6 steps): 32 s on 16 vCPUs (Intel Xeon).", "r²SCAN single point with band energies (10 atoms, 270 k-points, bands at 217 k-points): 38 s on 16 vCPUs (Intel Xeon).", "Together these used 2.5 vCPU-hours."]}}